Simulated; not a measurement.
{"property": "how strain changes a hop's barrier", "host": "bixbyite In2O3", "formula": "In2O3", "defect": "an interstitial Co", "symbol": "Co_i", "method": "Plane-wave PAW DFT, in a supercell of 160 sites with one k-point away from Γ, Gaussian smearing of 0.01 eV and no symmetry, at 0 K and without vibrations, dispersion or spin–orbit coupling. The starts are the lowest form and the highest saddle of the lowest path for long-range travel that a search with elastic bands had found in r²SCAN, without strain and with an older build. r²SCAN relaxed the atoms to 0.005 eV/Å without strain, and to 0.01 at each strain of the series. The saddle, to twice those forces, came from a minimum-mode search that tested its curvature and order once but not its ends, and was mostly followed by relaxations across that mode and our own Newton steps along it. HSE06 and PBEsol each moved the atoms again, without strain. Each method has its own lattice and elastic constants, and its cutoff's middle is 570 eV in r²SCAN, 510 eV in HSE06 and 510 eV in PBEsol. Each relaxed cell was searched for lower electronic states, with an open shell's net spin held. A strained one starts from the unstrained structure and magnetic order, so another form may come lower under strain. Dipoles come from the stress less the perfect supercell's, averaged over the defect's own symmetry. Charged formation energies have Kumagai and Oba's correction, with r²SCAN's static permittivity and its slope in the strain. Their dipoles take the band edge's own slope, in place of the program's estimated offset. A barrier is a plain difference of energies.", "known_error": "This kind missed its check against measurements. The main methods missed five measured migration volumes, all small, by 93% of their mean size on average. Only one was in a host with a gap, germanium, where r²SCAN has the right sign but over twice the size. No saddle's anisotropy was checked. A migration volume can depend on the supercell's size, mostly in oxides and Ge. In r²SCAN a larger supercell changed 13 of 77 migration volumes by over 10% and 0.5 Å³, with a median of 19% among those. Ten of them were among the 32 in oxides, and two among the five in Ge.", "definitions": "Strain and stress are positive in tension. The conventional cell's a lies along x and its b in the plane of x and y, and tensors are listed as xx, yy, zz, yz, xz and xy. The elastic dipole is minus the formation energy's slope in the strain, with the atoms' chemical potentials fixed. The relaxation volume is that energy's slope in the pressure, where 1 Å³ is 6.24 meV/GPa. It's the crystal's change of volume at a fixed number of sites. An atom's listed neighbours are only its nearest, and may leave out bonds that are over about a tenth longer. A charged defect's values depend on where its electrons go, and have the Fermi level tied to the valence band's top unless they name the conduction band. Where a strain splits either edge, dipoles and slopes take its mean. The barrier is the saddle's energy over the lowest form's, which needn't lie beside it, and leaves out the defect's formation. The migration dipole is the saddle's less the mean over the lowest form's orientations, and a positive migration volume means that pressure raises the barrier. Under biaxial strain the crystal is a film on the named plane with a free face, and under uniaxial stress a bar along the named direction with free sides, both by linear elasticity. Slopes are for the printed orientation under each equivalent plane or direction. The series takes at each sign the one that lowers the energy most, as if the defect could turn, and does so for the form and the saddle separately, so it gives the easiest copy of this hop, which needn't be enough for long-range travel. The barrier's slopes hold only while a strain splits the lowest form's orientations by less than kT.", "notes": ["Another form lay within 0.15 eV of the lowest, and could fall below it under strain.", "This charge needn't be the stable one at a given Fermi level.", "All the methods share a supercell and k-point that needn't have the host's symmetry. Where an unpaired electron has nearly equal orbitals to choose from, that can pick one or turn the dipole.", "At a biaxial strain of +2% in r²SCAN, the lowest form may have changed its form, as its energy is 22 meV lower than the stresses account for.", "At some strains the program doubted the state or energy of the lowest form (changed_orbitals)."], "host_crystal": {"space_group": "Ia-3", "a_b_c_Å": {"r²SCAN": [10.157, 10.157, 10.157], "HSE06": [10.139, 10.139, 10.139], "PBEsol": [10.161, 10.161, 10.161]}, "volume_per_atom_Å3": {"r²SCAN": 13.1, "HSE06": 13.03, "PBEsol": 13.11}, "bulk_modulus_GPa": {"r²SCAN": 169, "HSE06": 171, "PBEsol": 159}, "elastic_constants_in_r²SCAN_GPa": {"C11": 254, "C12": 127, "C44": 65}, "band_gap_eV": {"r²SCAN": 1.67, "HSE06": 2.64, "PBEsol": 1.04}, "gap_under_pressure_meV_per_GPa": {"r²SCAN": 33.7, "HSE06": 37.1, "PBEsol": 33.1}}, "lowest_form": {"charge": 2, "net_spin_μB": 3, "structure_in_r²SCAN": {"point_group_within_0.04_Å": "3", "in_words": "One Co lies between the sites, with 3 O at 2.06 to 2.10 Å, 3 O at 2.26 to 2.28 Å and 4 In at 2.58 to 2.65 Å. The host's other largest moves are In by 0.44 Å. The largest moments, in μB, are 2.54 on Co.", "nearest_atoms_Å": ["Co 0.00 0.00 0.00", "O 0.11 0.11 2.06", "O -2.08 0.09 -0.13", "O 0.14 -2.09 -0.09", "O 0.11 2.25 0.24", "O -0.23 0.10 -2.26", "O 2.27 -0.25 -0.10", "In -1.48 -1.50 1.48", "In -1.35 1.76 -1.43", "In 1.43 -1.36 -1.77", "In 1.79 1.42 1.34"]}, "Bader_charges_and_volumes_in_r²SCAN": "Co +1.22 e and 9.1 Å³; the perfect host's In +1.96 e and 12.3 Å³; the perfect host's O -1.30 e and 13.6 Å³", "elastic_dipole_eV": {"r²SCAN": [8.3, 8.3, 8.3, -1.2, -1.2, 1.2], "HSE06": [8.2, 8.2, 8.2, -1.3, -1.3, 1.3], "PBEsol": [7.2, 8.3, 8.2, -0.7, -1.3, 1.6]}, "relaxation_volume_Å3": {"r²SCAN": 7.9, "HSE06": 7.7, "PBEsol": 7.9}, "relaxation_volume_with_the_Fermi_level_at_the_conduction_band_Å3": {"r²SCAN": 18.7, "HSE06": 19.6, "PBEsol": 18.6}}, "saddle": {"charge": 2, "net_spin_μB": 3, "structure_in_r²SCAN": {"point_group_within_0.04_Å": "1", "in_words": "One Co lies between the sites, with 3 O at 1.84 to 1.88 Å and 2 In at 2.59 Å. The host's other largest moves are In by 0.53 Å and In by 0.33 Å. The largest moments, in μB, are 2.42 on Co, 0.15 on O, 0.14 on O and 0.12 on O.", "nearest_atoms_Å": ["Co 0.00 0.00 0.00", "O -1.64 0.76 0.36", "O 0.81 -1.60 0.54", "O 0.28 0.71 -1.71", "In 2.20 -0.82 -1.10", "In -0.83 -0.91 2.28"]}, "Bader_charges_and_volumes_in_r²SCAN": "Co +1.11 e and 10.6 Å³", "elastic_dipole_eV": {"r²SCAN": [14.5, 16.8, 12.6, -2.4, -4.0, -3.1], "HSE06": [15.1, 17.0, 13.2, -2.5, -4.3, -3.5], "PBEsol": [13.1, 15.5, 11.4, -2.3, -4.2, -2.2]}, "relaxation_volume_Å3": {"r²SCAN": 13.9, "HSE06": 14.1, "PBEsol": 13.4}, "relaxation_volume_with_the_Fermi_level_at_the_conduction_band_Å3": {"r²SCAN": 24.7, "HSE06": 26.0, "PBEsol": 24.0}}, "hop": {"largest_moves_between_its_ends": "Co by (-1.2, -1.2, -1.3) Å", "migration_dipole_eV": {"r²SCAN": [6.2, 8.4, 4.3, -2.4, -4.0, -3.1], "HSE06": [6.8, 8.7, 5.0, -2.5, -4.3, -3.5], "PBEsol": [5.1, 7.5, 3.5, -2.3, -4.2, -2.2]}, "migration_volume_Å3": {"r²SCAN": 6.0, "HSE06": 6.4, "PBEsol": 5.4}, "slopes_of_the_barrier": {"meV_per_%_of_biaxial_strain": {"(0 0 1)": {"r²SCAN": -103, "HSE06": -106, "PBEsol": -92}, "(0 1 0)": {"r²SCAN": -20, "HSE06": -33, "PBEsol": -11}, "(1 0 0)": {"r²SCAN": -66, "HSE06": -70, "PBEsol": -59}}, "meV_per_%_of_strain_under_uniaxial_stress": {"[1 1 0]": {"r²SCAN": 5, "HSE06": 10, "PBEsol": -1}, "[1 -1 0]": {"r²SCAN": -76, "HSE06": -82, "PBEsol": -60}, "[1 0 -1]": {"r²SCAN": -60, "HSE06": -68, "PBEsol": -59}, "[1 0 1]": {"r²SCAN": 46, "HSE06": 46, "PBEsol": 52}, "[0 1 -1]": {"r²SCAN": -54, "HSE06": -57, "PBEsol": -50}, "[0 1 1]": {"r²SCAN": 9, "HSE06": 9, "PBEsol": 11}}}, "classical_rates_with_an_assumed_prefactor_of_1e13_per_s": {"at_400_°C": {"log10_of_hops_per_s": {"r²SCAN": 7.6, "HSE06": 6.8, "PBEsol": 9.0}, "factor_at_1_GPa_of_pressure": {"r²SCAN": 0.53, "HSE06": 0.5, "PBEsol": 0.56}, "range_of_the_methods_in_decades": 2.2}}}, "agreement_of_the_methods": "Each of the defect's volumes and slopes has 3 methods. Of the 14 that aren't close to zero, they differ on the sign of 1 (the uniaxial slope for the barrier on [1 1 0]), and their range is a median 13% of the largest size.", "run_times": ["r²SCAN relaxation and search for lower states of the perfect supercell, in the DFT code (160 atoms): 91 s on 16 vCPUs (AMD EPYC).", "r²SCAN relaxation and search for lower states, in the DFT code, 2 runs (161 atoms): 1,037 to 1,776 s each on 16 vCPUs (AMD EPYC, Intel Xeon).", "r²SCAN relaxations and searches for lower states under strain of the perfect supercell, in the DFT code, 6 runs (160 atoms): 141 to 301 s each on 16 vCPUs (AMD EPYC).", "r²SCAN relaxations and searches for lower states under strain, in the DFT code (161 atoms): 3,736 s on 16 vCPUs (AMD EPYC).", "r²SCAN saddle search and search for lower states, in the DFT code (161 atoms): 2,622 s on 16 vCPUs (Intel Xeon).", "r²SCAN saddle searches and searches for lower states under strain, in the DFT code (161 atoms): 4,797 s on 16 vCPUs (Intel Xeon).", "HSE06 relaxation and search for lower states of the perfect supercell, in the DFT code (160 atoms): 33 s on one H200.", "HSE06 relaxation and search for lower states, in the DFT code (161 atoms): 66 s on one H200.", "HSE06 saddle search and search for lower states, in the DFT code (161 atoms): 81 s on one H200.", "PBEsol relaxation and search for lower states of the perfect supercell, in the DFT code (160 atoms): 94 s on 8 vCPUs (AMD EPYC).", "PBEsol relaxation and search for lower states, in the DFT code (161 atoms): 558 s on 8 vCPUs (AMD EPYC).", "PBEsol saddle search and search for lower states, in the DFT code (161 atoms): 2,064 s on 8 vCPUs (AMD EPYC)."]}